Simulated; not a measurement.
{"formula": "Rb2UBr4F2", "space_group": "C2/m", "property": "magnetic ordering temperature, exchange couplings and magnons", "method": {"name": "r²SCAN+U (U = 1 eV on uranium) fit to collinear orders' energies, with a classical Monte Carlo", "program": "The DFT code and UppASD 6.0.2", "known_error": "Our tests had too few crystals with such spins to give its error."}, "notes": ["These values belong to the calculated collinear order, which may well not be the real one, and another order would have others.", "The couplings are from the energies of collinear orders, with the relaxed crystal held. 14 runs were made, in cells of up to 36 atoms. The k-meshes have 9 to 24 points.", "The remaining notes are on the crystal's structure and ground state.", "The ground state's moments on uranium are the spins alone, without the orbital moments that spin–orbit coupling brings. The real moments on uranium, and their order, may be quite different, or they may vanish.", "In our tests on UO₂, CeO₂ and CeF₃, the gap in r²SCAN+U was about 1 to 3 eV too narrow (against the measured gaps in Chen and Kaltsoyannis, J. Phys. Chem. C 126, 11426, 2022; Lukens et al., Chemical Science, 2023; and Itoh et al., Journal of Luminescence, 2009).", "With spin–orbit coupling a gap in r²SCAN+U is usually too narrow, so it needn't be nearer the real one than the gap without.", "r²SCAN+U can choose the wrong magnetic order, or give one to a crystal that really has none."], "caution": "Some of these results are doubtful; see the notes after them.", "structure": {"cell": {"a": 12.112, "b": 8.076, "c": 5.878, "beta": 100.73}, "sites": [["Rb", "4i", 0.3315, 0, 0.6783], ["U", "2a", 0, 0, 0], ["Br", "8j", 0.1069, 0.2574, 0.7897], ["F", "4i", 0.1367, 0, 0.2723]], "relaxed_in": "r²SCAN+U (U = 1 eV on uranium)", "starting_structure": "a calculated one, made by putting other elements into a structure from the Materials Project or the Crystallography Open Database and relaxing it with the learned potential PET-OMat"}, "values": {"curie_temperature_K": null}, "ground_state": {"method": "r²SCAN+U", "program": "dft", "energy_above_hull_meV_per_atom": 28, "magnetic_order": "ferromagnetic", "kind_of_order_is_decided_in_this_method": false}, "notes_on_the_results": {"notes": ["Because of the f moments of U, none of the figures below is given as a value.", "They are fitted to E = −Σ J e·e over pairs of unit vectors, so a positive J favours parallel spins. There are 4 couplings, out to 8.6 Å, which take in those of longer bonds. The fit misses the energies by 0.00 meV per spin, where those energies span 0.02 meV per spin. The spins are U 2.0 μB, by the orders' net moments. Spin–orbit coupling is left out, and the functional describes the f moments of U badly, so what follows may be far from the truth.", "No coupling reaches 0.01 meV, so its spins are as good as free, and there are no values.", "The remaining notes are on the crystal's structure and ground state.", "The magnetic order is undecided, since the lowest states are too close to rank with confidence.", "The gap depends on the order: in r²SCAN+U and on the same k-points, another state, with opposed spins and no net moment, has a gap that is 0.05 eV wider."]}, "run_times": {"this_property": ["r²SCAN+U single point, 8 runs (spin-polarised): from 24 s (18 atoms, 18 k-points) to 1.9 min (36 atoms, 12 k-points) on 16 vCPUs (Intel Xeon), summing to 7.0 min.", "r²SCAN+U single point, 6 runs (18 atoms, spin-polarised): from 61 s (16 k-points) to 2.0 min (18 k-points) on 4 vCPUs (Intel Xeon), summing to 9.5 min.", "Together these used 2.5 vCPU-hours."]}}